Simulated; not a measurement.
{"film": "amorphous In–Ga–Zn oxide (In:Ga:Zn = 5:1:6)", "defect": "two H in an oxygen vacancy", "method": "Plane-wave PAW DFT in VASP 6.6.1, with the potentials In_d, Ga_d_GW, Zn, O and H, at 450 eV, in a periodic amorphous cell of about 72 metal atoms, made self-consistent at the one k-point (¼, ¼, ¼). Each run begins with a rough one in PBEsol, which in a charged cell gives a BRMIX warning, as it starts from neutral atoms. Every run is a single point at a structure that r²SCAN relaxed in our DFT code, in a cell that a learned potential had quenched. A defect's structure is a minimum from a search about one site. It needn't be the lowest there, nor its charge the stable one. The cell has one defect for about 100 O, and a uniform background cancels any charge. Its O are matched to the perfect film's by the least movement, which also names any vacant site, and a distance from the defect is from the nearest of that site and its H. r²SCAN and LAK are meta-GGAs, and HSE06 is a screened hybrid. A quadrupole coupling, as NMR sees it, is C_Q = eQV_zz/h, where V_zz is the largest principal value in size of the electric field gradient at the nucleus, with the atoms at rest and no spin. η is that tensor's asymmetry, from 0 to 1, and near 1 the sign of C_Q means little. Q is 2.85783 for ²H, −25.58 for ¹⁷O, 772 for ¹¹⁵In, 107 for ⁷¹Ga and 122 for ⁶⁷Zn, in mb (Pyykkö, Mol. Phys. 116, 1328, 2018), the last good to 8%. The cores are frozen, so their polarisation is left out. The atoms described are any H, any hydroxyl's O, the nearest metal to any H on metal and, where electrons are trapped, the nearby metal or pair of metals whose spheres gain most s electrons in r²SCAN. Beside an H, those must also match the metals that hold the electrons in our DFT code. If that leaves no O or no metal, the most changed one is added, which is that within 4 Å whose 1s level the defect moves most, up or down. In, Ga and Zn count as bonded to O within 2.65, 2.35 and 2.5 Å, and to H within 2.45, 2.2 and 2.25, and H to O within 1.3.", "film's_making": "The film is modelled by 7 cubic, periodic and stoichiometric cells of 162 atoms, with no surface and no hydrogen of their own. A learned potential cooled each from a melt, at 10 K/ps from 1,900 to 700 K, at no pressure. 1 more of this film's cells was dropped for beginning to crystallise. r²SCAN relaxed the cells to zero pressure, though a cube keeps a shear stress of about 1 GPa, and aged them: it put a vacancy (neutral, and +2) or a proton at each O, or a hydride beside each metal atom, relaxed, undid that and relaxed again, and kept any form that was over 0.04 eV lower with no O–O or metal–metal bond. A wider search can still find lower ones. A sputtered or ALD film isn't made so, and its structure may differ.", "known_errors": "Against PySCF's r²SCAN with all electrons in 11 small molecules, the gradients at In, Ga and Zn were on average 10 to 12% too small with the usual potentials, and 2 to 4% with semicore ones, which free the next s and p shells. With either they were about 4% too small at O, and 3% too large at H. In four cells of amorphous InGaZnO₄, semicore potentials raised In's by 10%, Ga's by 9% and Zn's by 4%. No value here is corrected for that. In five defects' cells with the usual potentials, a cutoff of 600 eV or four k-points moved an element's in r²SCAN by under 1% on average. No larger cell was tried, and no second code has repeated a film.", "lab_check": "Against seven measured couplings of Zn, Ga and O in crystalline oxides and hydroxides, r²SCAN's median miss was 20%, which misses our bar of 15%, LAK's 20% and HSE06's 18%. r²SCAN's were 20 to 26% too small at three Ga, 43% at the one Zn, and up to 17% too large at three O. With semicore potentials, which we tried afterwards, its median miss was 18%. We found none at In or H, or in a film.", "series": "Quadrupole couplings: pairs of H in oxygen vacancies in amorphous In–Ga–Zn oxide (In:Ga:Zn = 5:1:6)", "cell": {"name": "cell 1, site 137", "atoms_with_no_defect": "In30 Ga6 Zn36 O90", "side_Å": 12.66, "film's_density_g/cm³": 6.14}, "charge": "+2", "hydrogen_is": "one H on metal and a hydroxyl", "metals_about_the_vacant_site_in_the_perfect_film": "InZn3", "atoms_within_4_Å_of_the_defect_or_described_below,_by_their_numbers_in_this_cell,_xyz_in_Å": "the vacant site: -0.41 -0.09 0.24; H 161: 0.00 0.00 0.00; H 162: 1.77 0.39 -2.91; O 145: 0.75 0.28 -3.08; O 108: 3.11 0.90 -2.72; Zn 70: 0.79 1.01 1.05; In 18: -0.85 0.68 -1.55; Zn 45: 0.80 1.21 -4.80; Zn 71: 1.20 -1.86 0.52; Zn 58: 0.81 -1.74 -2.80; In 0: 2.00 2.57 -2.02; Zn 67: -2.30 0.21 1.67; O 117: -2.63 0.67 -0.34; O 127: 1.51 -0.55 1.98; O 97: -0.82 0.90 2.68; O 96: -1.09 -1.40 -2.00; O 121: 2.07 -1.63 -1.18; In 22: 3.70 -0.20 -1.05; Zn 38: 3.95 1.17 -4.41; O 84: 2.53 0.57 -5.55; O 78: 2.51 1.49 -0.16; O 75: -0.06 2.63 -1.39; O 74: 0.95 3.07 -3.97; O 140: -0.23 -3.26 0.38; O 115: 0.68 -2.06 -4.82; O 131: 0.66 2.88 1.51; O 89: -3.19 -1.47 1.57; In 9: -3.74 -1.14 -0.61; Zn 39: 2.05 -1.35 -6.12; In 28: -2.02 -3.21 1.45; O 88: 5.10 -1.26 -2.38; O 87: -2.04 1.03 -3.33; O 150: 3.48 3.89 -2.78; Zn 60: -3.18 2.62 -0.25; In 19: -1.52 2.91 2.49; O 112: -3.38 1.88 2.01; Ga 35: 0.22 3.99 0.11", "about_this_form": ["The film doesn't go back once this defect is undone, so its changes include a lasting rearrangement."], "nuclei": [{"nucleus": "²H of atom 161", "is": "an H on metal", "neighbours_(and_how_many_O_each_metal_has)": "Zn at 1.65 Å (4 O), In at 1.89 Å (5 O); nearest O at 2.55 and 2.68 Å", "C_Q_MHz": {"r²SCAN": 0.055, "LAK": 0.057, "HSE06": 0.056}, "η": {"r²SCAN": 0.58, "LAK": 0.57, "HSE06": 0.6}}, {"nucleus": "²H of atom 162", "is": "a hydroxyl's H", "neighbours_(and_how_many_O_each_metal_has)": "nearest O at 1.040 and 1.45 Å; its O has Zn at 1.96 Å (4 O), Zn at 2.03 Å (5 O), In at 2.25 Å (5 O)", "C_Q_MHz": {"r²SCAN": 0.113, "LAK": 0.106, "HSE06": 0.112}, "η": {"r²SCAN": 0.08, "LAK": 0.08, "HSE06": 0.08}}, {"nucleus": "¹⁷O of atom 145", "is": "a hydroxyl's O", "neighbours_(and_how_many_O_each_metal_has)": "Zn at 1.96 Å (4 O), Zn at 2.03 Å (5 O), In at 2.25 Å (5 O); H at 1.040 Å", "from_the_defect_Å": 1.04, "in_the_perfect_film": "Zn at 1.93 Å (4 O), Zn at 1.97 Å (4 O), In at 2.19 Å (6 O), In at 2.25 Å (6 O)", "moved_from_there_Å": 0.37, "in_the_perfect_film_in_r²SCAN": {"C_Q_MHz": 2.18, "η": 0.36}, "C_Q_MHz": {"r²SCAN": -2.7, "LAK": -3.04, "HSE06": -2.72}, "η": {"r²SCAN": 0.82, "LAK": 0.69, "HSE06": 0.83}}, {"nucleus": "⁶⁷Zn of atom 70", "is": "the nearest metal to an H on metal", "neighbours": "O at 1.93, 1.96, 2.16 and 2.30 Å; H at 1.65 Å; nearest metal Zn at 2.95 Å", "from_the_defect_Å": 1.65, "in_the_perfect_film": "O at 1.94, 1.94, 1.98, 2.12 and 2.33 Å; nearest metal Zn at 2.75 Å", "moved_from_there_Å": 0.15, "in_the_perfect_film_in_r²SCAN": {"C_Q_MHz": -20.4, "η": 0.35}, "C_Q_MHz": {"r²SCAN": -21.2, "LAK": -21.5, "HSE06": -21.7}, "η": {"r²SCAN": 0.29, "LAK": 0.31, "HSE06": 0.3}}], "other_atoms_within_4_Å": {"columns": "the atom (and its neighbours), its distance from the defect in Å, C_Q in MHz in the perfect film in r²SCAN, the same here in r²SCAN, LAK and HSE06, and η here in r²SCAN", "rows": ["O 108 (In2Zn, was In2Zn2) 1.45 -1.87 2.73 2.41 3.00 0.28", "In 18 (5 O and 1 H, was 6 O) 1.89 87 102 103 106 0.47", "Zn 45 (4 O) 2.27 -14.4 13.8 14.1 14.2 0.94", "Zn 71 (4 O) 2.28 11.4 25.6 26.2 26.0 0.33", "Zn 58 (5 O, was 4 O) 2.34 12.7 15.7 16.1 15.7 0.02", "In 0 (6 O) 2.37 -162 182 181 189 0.55", "Zn 67 (4 O, was 5 O) 2.38 18.4 26.0 26.4 26.4 0.86", "O 117 (In2Zn2) 2.42 4.42 -3.10 -2.97 -3.22 0.23", "O 127 (InZn3) 2.55 4.15 3.76 3.60 3.88 0.62", "O 97 (InZn3) 2.67 3.57 -3.46 -3.33 -3.46 0.92", "O 96 (In3Zn) 2.68 -1.75 -1.59 -1.51 -1.71 0.72", "O 121 (InZn3) 2.68 2.16 2.27 2.18 2.36 0.23", "In 22 (6 O, was 5 O) 2.75 -184 112 111 117 0.80", "Zn 38 (3 O) 2.76 50.1 53.3 54.3 53.9 0.34", "O 84 (Zn4) 2.76 -2.80 2.31 2.16 2.41 0.78", "O 78 (In2Zn2) 2.92 1.19 1.47 1.46 1.46 0.98", "O 75 (In2GaZn) 2.97 1.84 -1.75 -1.66 -1.84 0.89", "O 74 (In2Zn2, was In3Zn) 2.99 4.09 -1.77 -1.68 -1.83 0.43", "O 140 (In3Zn) 3.18 2.54 2.30 2.22 2.38 0.21", "O 115 (InZn3) 3.29 2.10 -1.82 -1.72 -1.93 0.73", "O 131 (InGaZn2) 3.32 -3.66 -3.16 -3.01 -3.28 0.46", "O 89 (In3Zn) 3.38 2.82 2.56 2.50 2.61 0.85", "In 9 (5 O) 3.59 -113 -59 -59 -65 0.58", "Zn 39 (4 O, was 5 O) 3.66 -20.3 -17.7 -18.0 -18.3 0.84", "In 28 (5 O) 3.72 120 108 105 113 0.18", "O 88 (In2Zn2) 3.76 -2.67 -2.71 -2.56 -2.93 0.29", "O 87 (In2Ga) 3.89 2.23 2.38 2.19 2.52 0.71", "O 150 (In3Zn) 3.89 2.87 2.66 2.51 2.83 0.53", "Zn 60 (5 O) 3.90 -23.8 -7.5 -7.8 -7.8 0.76", "In 19 (7 O) 3.91 241 183 182 192 0.39", "O 112 (In2Zn3, was In2Zn2) 3.98 -2.81 -2.88 -2.75 -3.03 0.88", "Ga 35 (5 O) 4.00 -22.4 -17.1 -17.2 -17.8 0.24"]}, "run_times": ["r²SCAN ground state, with core levels and field gradients, in VASP, 2 runs (162 to 163 atoms): 586 to 756 s each on 16 vCPUs (AMD EPYC).", "LAK ground state, with core levels and field gradients, in VASP (163 atoms): 753 s on 16 vCPUs (AMD EPYC).", "HSE06 ground state, with core levels and field gradients, in VASP (163 atoms): 3,262 s on 16 vCPUs (AMD EPYC)."]}